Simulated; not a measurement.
{"formula": "Ti6CrRh5", "space_group": "Cmmm", "property": "orbital make-up of the electronic states", "method": {"name": "r²SCAN, with Löwdin's projections of the states", "program": "our DFT code", "known_error": "In our tests on 61 crystals, our DFT code and VASP agreed within 0.05 eV on a centre and 1 point on a share nine times in ten, but another choice of orbitals often changes a share by 10 to 60% of itself, and typically moves a centre by 0.1 eV, or by 0.3 for an early metal's d and 0.7 for a metal's p."}, "notes": ["Our DFT code projects the states on free atoms' orbitals, made orthogonal by Löwdin's method, and our own script averages over energy, so counts and shares are approximate.", "A shell's centre is the mean energy of the middle 80% of its filled states, over all its element's atoms, and its marks are the means around their 10% and 90% points. Its count includes its share of the bonds, so a formally empty shell has one too.", "Energies are from the Fermi level, and states are counted down to −12 eV, or −17 for Ti 3d and Cr 3d. A shell may have gaps between its marks, so its centre is a mean and needn't be a level. Weight in a distant band can pull a mark far out, and the centre too.", "Densities of states are of both spins, and are converged to about 5%, except beside narrow peaks and in dips. Those at the Fermi level are averaged over about 0.1 eV, so beside a steep edge they take in its tail.", "The rest of the states lies in shells that aren't named, such as most elements' outer s, or in no orbital, as between the atoms. Most metals' empty p shells aren't projected on, so their neighbours' counts and shares take in part of that weight.", "The remaining notes are on the crystal's structure and ground state.", "r²SCAN puts the magnetic metals Cr, Fe and Co too low in energy beside many of their compounds, so one that has been made can seem unstable, most of all where that element is among its competing phases."], "structure": {"cell": {"a": 4.297, "b": 12.901, "c": 6.272}, "sites": [["Ti", "4k", 0, 0, 0.242], ["Ti", "8n", 0, 0.337, 0.2465], ["Cr", "2b", 0.5, 0, 0], ["Rh", "2c", 0.5, 0, 0.5], ["Rh", "4i", 0, 0.1681, 0], ["Rh", "4j", 0, 0.1673, 0.5]], "relaxed_in": "r²SCAN", "starting_structure": "a calculated one from the Alexandria database"}, "values": {"filled_shells": {"Ti 3d": {"electrons_per_atom": 2.8, "centre_eV": -2.73, "lower_mark_eV": -4.9, "upper_mark_eV": -0.6}, "Cr 3d": {"electrons_per_atom": 5.4, "centre_eV": -1.55, "lower_mark_eV": -3.7, "upper_mark_eV": -0.9}, "Rh 4d": {"electrons_per_atom": 8.3, "centre_eV": -3.76, "lower_mark_eV": -5.1, "upper_mark_eV": -2.1}}, "states_at_the_fermi_level_per_eV_per_atom": 0.88, "mean_states_per_eV_per_atom_in_ranges_from_the_fermi_level": {"−1.5 to 0 eV": 0.68, "−0.3 to 0 eV": 0.61, "0 to 0.3 eV": 1.3, "0 to 1.5 eV": 1.6}, "shares_at_the_fermi_level_percent": {"Ti 3d": 54, "Rh 4d": 32, "Cr 3d": 4, "the rest": 10}, "states_at_the_fermi_level_per_eV_per_atom_of_its_element": {"Ti 3d": 0.94, "Cr 3d": 0.42, "Rh 4d": 0.68}}, "ground_state": {"method": "r²SCAN", "program": "our DFT code", "energy_above_hull_meV_per_atom": 11, "magnetic_order": "none"}, "notes_on_the_results": {"notes": ["Within 1.5 eV of the Fermi level the density of states, per eV and atom and averaged over about 0.1 eV, is highest (1.91) at +0.80 eV. Within 1.5 eV of the Fermi level it is lowest (0.27) at −0.55 eV."]}, "run_times": {"this_property": ["Our DFT code, r²SCAN single point with density of states (12 atoms, 486 k-points, 2,816-point k-mesh for the density of states): 43 s on 16 vCPUs (AMD EPYC)."]}}